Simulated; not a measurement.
{"formula": "SrPb2SnCl8", "space_group": "Pmmm", "property": "relaxed structure and formation energy", "method": {"name": "r²SCAN+rVV10", "program": "dft"}, "notes": ["A learned potential took the relaxation's first steps, and DFT finished it. No distortion of lower symmetry was looked for, except any that an order of spins or orbitals brings, so the crystal may be unstable against one.", "The values with spin–orbit coupling rest on a further run, with no atom moved. All the others leave it out. In our tests on four compounds of Pb, formation energies lay 0.12 eV per atom below measured enthalpies on average without the coupling, and 0.03 below with it.", "The hull is built from a list of measured and predicted phases of these elements, in the same method. Most of those were relaxed by a learned potential and then loosely by DFT, which in a few left the potential's cell as it was.", "Without spin–orbit coupling, which lowers free atoms of Tl, Pb, Bi and Po, the cohesive energy is too high.", "A label such as Cl1 counts that element's sites, in the structure's order.", "The formation energy is relative to fcc Sr (ferromagnetic in r²SCAN+rVV10, unlike the real metal; the moments lower that metal by about 8 meV per Sr atom), fcc Pb, grey Sn and Cl₂ molecules.", "Our list of phases has no other structure of this formula, so none was compared.", "Without spin–orbit coupling, the gap in r²SCAN+rVV10 of a halide of Tl or Pb is typically about 10% too narrow.", "With spin–orbit coupling a gap in r²SCAN+rVV10 is usually too narrow, so it needn't be nearer the real one than the gap without."], "caution": "Some of these results are doubtful; see the notes after them.", "structure": {"cell": {"a": 4.911, "b": 6.935, "c": 9.788}, "sites": [["Sr", "1a", 0, 0, 0], ["Pb", "2t", 0.5, 0.5, 0.2513], ["Sn", "1c", 0, 0, 0.5], ["Cl", "2o", 0.5, 0.2494, 0], ["Cl", "2p", 0.5, 0.2463, 0.5], ["Cl", "4u", 0, 0.2484, 0.2521]], "relaxed_in": "r²SCAN+rVV10", "before_relaxation": {"source": "a calculated one from the Alexandria database", "space_group": "P2/m", "cell": {"a": 6.649, "b": 8.864, "c": 6.83, "beta": 90.23}, "sites": [["Sr", "1a", 0, 0, 0], ["Pb", "2l", 0.5, 0.2523, 0.5], ["Sn", "1b", 0, 0.5, 0], ["Cl", "2m", 0.2756, 0, 0.6682], ["Cl", "2n", 0.2701, 0.5, 0.673], ["Cl", "4o", 0.2221, 0.2538, 0.1671]]}}, "values": {"formation_energy_eV_per_atom": -1.733, "energy_above_hull_meV_per_atom": 39, "cohesive_energy_eV_per_atom": 3.58, "band_gap_eV": 3.33, "gap_is_direct": false, "least_direct_gap_eV": 3.63, "density_g_per_cm3": 4.51, "volume_Å3_per_atom": 27.78, "magnetic_order": "none", "formation_energy_with_spin_orbit_eV_per_atom": -1.674, "band_gap_with_spin_orbit_eV": 2.85, "least_direct_gap_with_spin_orbit_eV": 3.16, "dimensions_of_bonding": 3, "is_polar": false, "nearest_neighbours_Å": {"Sn–Cl": 2.98, "Pb–Cl": 3.0, "Sr–Cl": 3.0}, "neighbours": {"Sr": "8 Cl (4 at 3.00 and 4 at 3.01 Å) [SrCl₈ cube]", "Pb": "8 Cl (2 at 3.00 and 6 at 3.01 Å) [PbCl₈ cube]", "Sn": "8 Cl (4 at 2.98 and 4 at 2.99 Å) [SnCl₈ cube]", "Cl1": "2 Sr at 3.00 Å and 2 Pb at 3.01 Å", "Cl2": "2 Sn at 2.99 Å and 2 Pb at 3.00 Å", "Cl3": "1 Sn at 2.98 Å, 1 Sr at 3.01 Å and 2 Pb at 3.01 Å"}, "lowest_mixture_of_other_formulas": [{"formula": "PbCl2", "space_group": "Pnma", "share_of_atoms": 0.5, "formation_energy_eV_per_atom": -1.464, "structure_is_from": "the Materials Project"}, {"formula": "SrSn2Cl6", "space_group": "Cc", "share_of_atoms": 0.375, "formation_energy_eV_per_atom": -1.795, "structure_is_from": "our own calculations"}, {"formula": "SrCl2", "space_group": "Pnma", "share_of_atoms": 0.125, "formation_energy_eV_per_atom": -2.932, "structure_is_by_analogy": true}], "energy_above_that_mixture_meV_per_atom": 39}, "notes_on_the_results": {"notes": ["The crystal's relaxation moved far from the starting structure.", "The crystal's relaxation began in space group P2/m with 12 atoms in the primitive cell, and ended within 0.03 Å of the higher symmetry of space group Pmmm.", "Through its 8 Cl, Sr shares edges with 2 Sr, 8 Pb and 2 Sn. Through its 8 Cl, Pb shares edges with 4 Sr, 4 Pb and 4 Sn. Through its 8 Cl, Sn shares edges with 2 Sr, 8 Pb and 2 Sn.", "The SrCl₂ in the mixture lies 9 meV per atom below a measured form, which is in space group Fm-3m (COD 1541509).", "No moments survive from a start with parallel spins.", "The band gap is indirect, from the zone-boundary point k = (0.5, 0.5, 0) to the zone-boundary point k = (0, 0.5, 0). The least direct gap lies at the zone-boundary point k = (0, 0.5, 0). Here k is in the reciprocal axes of the conventional cell."], "on_the_method": {"known_error": "On compounds with a large volume per atom in our tests, it missed measured formation enthalpies by 0.06 eV per atom and volumes by 1.7% on average. Its competing phases and elements may have used any of our builds. Put on one zero, their energies agreed within 0.13 meV per atom in nine of ten, but about one magnetic run in fifty ended in another state."}}, "run_times": {"relaxation_and_ground_state": ["The learned potential PET-MAD, first guess at the structure, which DFT may not use (12 atoms): 10 s on 4 vCPUs (Intel Xeon).", "r²SCAN+rVV10 single point, 2 runs (12 atoms): 13 s (16 k-points) and 23 s (24 k-points, spin-polarised) on 4 vCPUs (Intel Xeon).", "r²SCAN+rVV10 relaxation, 3 runs (12 atoms): from 10 s (36 k-points, 4 steps) to 21 s (24 k-points, 12 steps) on 16 vCPUs (Intel Xeon), summing to 43 s.", "r²SCAN+rVV10 single point with band energies (12 atoms, 36 k-points, bands at 75 k-points): 12 s on 16 vCPUs (Intel Xeon).", "r²SCAN+rVV10 single point with band energies (12 atoms, 36 k-points, bands at 10 k-points): 17 s on 4 vCPUs (Intel Xeon).", "r²SCAN+rVV10+SOC single point with band energies, 2 runs (12 atoms, 16 k-points): 17 s (bands at 13 k-points) and 21 s (with a search for the band edges over many further k-points) on 16 vCPUs (Intel Xeon).", "Together these used 29 vCPU-minutes."]}}